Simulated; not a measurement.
{"title": "AsH₃(g) + Cl* → AsH₂* + HCl(g), at a surface In atom on InP(001)-2×4 with mixed dimers", "sort": "exchange with a surface group", "process": "epitaxy on InP from the vapour, or its doping, pretreatment or contamination", "equation": "AsH₃(g) + Cl* → AsH₂* + HCl(g)", "surface": "InP(001)-2×4 with mixed dimers: one In–P dimer on a whole layer of paired In atoms. It is clean but for the reacting site. The site is the two atoms of one dimer (In and P), of which the first bears Cl and the second H. The step takes place at the first of those two atoms. In the equation, * marks a group on the surface.", "molecules": ["arsine"], "series": [{"series": "exchange with a surface group, as the reaction changes (crystal: InP; face: (001)-2×4 with mixed dimers; cover of the other sites: none; other atom's group: H; at a surface In atom)", "what_changes": "the reaction", "here": "AsH₃(g) + Cl* → AsH₂* + HCl(g)"}, {"series": "exchange with a surface group, as the crystal changes (reaction: AsH₃(g) + Cl* → AsH₂* + HCl(g); face: (001)-2×4 with mixed dimers; cover of the other sites: none; other atom's group: H)", "what_changes": "the crystal", "here": "InP, at a surface In atom"}, {"series": "exchange with a surface group, as the face changes (reaction: AsH₃(g) + Cl* → AsH₂* + HCl(g); crystal: InP; cover of the other sites: none; other atom's group: H; at a surface In atom)", "what_changes": "the face", "here": "(001)-2×4 with mixed dimers"}], "method": {"slab": "The slab has 7 atomic layers, and was built at the bulk's r²SCAN+rVV10 lattice constants. Its lowest two layers are held, as is the underside's ending of H on three dangling bonds in four. The top's reconstruction and cover were chosen, and weren't tested against others. For this record DFT relaxed all but the 56 held atoms of the slab's 126 (In₅₀P₅₀H₂₅Cl), in a periodic cell of 16.65 by 16.65 Å at 90° (2.77 nm²) that is 25 Å high.", "dft": "Plane-wave PAW DFT in our DFT code, with a cutoff of 510 eV (around which the plane waves fade out), the single k-point (0.25, 0.25), Gaussian smearing of 0.02 eV and a dipole correction. Each gas is one molecule in a box, at the same cutoff. Structures were converged on r²SCAN+rVV10's own forces, to 0.03 eV/Å unless a doubt says otherwise, by our optimiser, in which a learned potential only chooses the next point. Each energy is then a single point with a search for lower electronic states, magnetic ones included. The values in HSE06-D3(BJ), rev-vdW-DF2, RPBE and ωB97M-V are such single points on r²SCAN+rVV10's structures, and not those methods' own minima or saddles. RPBE has no dispersion term, so can put a state that dispersion binds, as it does a large adsorbed molecule, far too high.", "search": "Paths were searched with the potential PET-MAD (PET-MAD-S 1.6, learned from r²SCAN without spin), with D3(BJ) added. From 1 choice of reacting atoms it relaxed 112 poses with the bonds half made, tried to climb from 16 of them to saddles, and drove the bonds from 10 other starts, and found 12 paths, repeats included. 3 of the lowest paths were then tried in DFT. The record gives one that runs downhill from the gas if there is one, and otherwise the lowest, preferring those without side reactions. Each saddle has a negative curvature in DFT, and was followed down on both sides. A lower path, or another reaction altogether, may exist. Any barrier between the gas and the path's start wasn't searched for in DFT.", "zero_point_terms": "They are harmonic, from the vibrations of 10 atoms at and around the reacting bonds, with all the others held. Each is for r²SCAN+rVV10's own states, and needn't suit a method whose value is between others.", "warnings": "The optimiser's points go through the program's interface for dynamics, which can warn of a trajectory's energy whenever the search jumps to an unrelated structure. A real change of electronic state at a given structure shows against its single point, and is then listed as a doubt."}, "known_errors": ["This sort of step hasn't been checked against measurements. Where 17 of our saddles' energies from the gas were set against experiments, mostly for small molecules on silicon and metals, r²SCAN+rVV10 was off by 0.38 eV on average (70% of their mean size), and too low in 16. On the same structures the error was 0.30 eV (55%) in rev-vdW-DF2, 0.28 eV (51%) in RPBE.", "In 94 random steps of this kind, a second search with two to four times the tries found a path more than 0.1 eV lower, or one with no barrier, in 6, where barriers averaged 1.0 eV. Six slower ones hadn't ended, and neither search can find a mechanism that wasn't among its routes.", "On our structures, mostly of non-metals, VASP's single points repeated 133 of r²SCAN+rVV10's barriers to 0.008 eV on average (1% of their mean size), and 159 reaction energies to 0.012 eV (1%). A finer k-mesh moved such values by under 0.01 eV on average (under 1%), and by 0.17 eV at most.", "Energies are electronic ones, extrapolated to no smearing, with no zero-point, thermal or entropy terms and no spin–orbit coupling. They hold for this slab and coverage, and the slab's size wasn't varied for this case."], "doubts": ["Some of these results are doubtful; see the notes after them."], "reacting_bonds": {"site_and_mechanism": "the molecule's H atom bonds to the surface group's Cl atom, and the rest of the molecule stays on the surface", "bonds_to_form": ["H128–Cl126"], "bonds_to_break": ["As127–H128"], "pairs_that_the_search_drew_together": ["As127–In2"], "bonds_free_to_break_or_stay": ["In2–Cl126"]}, "outcome": "One saddle was found on the path. The path's largest rise is from the adsorbed complex to the products apart.", "values": [{"quantity": "barrier", "definition": "The energy of the saddle less that of the adsorbed complex. The path itself starts 0.39 eV above the latter, and no barrier between those two was calculated.", "eV": {"r²SCAN+rVV10": 0.91, "HSE06-D3(BJ)": 0.81, "rev-vdW-DF2": 0.79, "RPBE": 0.89, "ωB97M-V": 0.97}, "agreement": "The slab's 4 methods with dispersion span 0.18 eV, or 20% of r²SCAN+rVV10's value.", "zero_point_term_to_add_eV": {"r²SCAN+rVV10": -0.06}}, {"quantity": "saddle's energy from the gas", "definition": "The energy of the saddle less that of the reactants apart. It's negative where the saddle lies below the gas's level.", "eV": {"r²SCAN+rVV10": 0.4, "HSE06-D3(BJ)": 0.15, "rev-vdW-DF2": 0.38, "RPBE": 0.91, "ωB97M-V": 0.45}, "agreement": "The slab's 4 methods with dispersion agree on the sign, and span 0.30 eV, or 75% of r²SCAN+rVV10's value. RPBE, without dispersion, has the same sign as r²SCAN+rVV10.", "zero_point_term_to_add_eV": {"r²SCAN+rVV10": -0.02}}, {"quantity": "reverse barrier", "definition": "The energy of the saddle less that of the path's end.", "eV": {"r²SCAN+rVV10": 0.01, "HSE06-D3(BJ)": 0.03, "rev-vdW-DF2": 0.02, "RPBE": 0.02, "ωB97M-V": 0.09}, "agreement": "The slab's 4 methods with dispersion span 0.08 eV.", "zero_point_term_to_add_eV": {"r²SCAN+rVV10": -0.03}}, {"quantity": "largest rise", "definition": "Each method's own largest rise from one state to a later one, between the reactants and the products, among the states that it calculated. In r²SCAN+rVV10 it's from the adsorbed complex to the products apart.", "eV": {"r²SCAN+rVV10": 1.26, "HSE06-D3(BJ)": 1.15, "rev-vdW-DF2": 1.06, "RPBE": 0.97, "ωB97M-V": 1.15}, "agreement": "The slab's 4 methods with dispersion span 0.20 eV, or 16% of r²SCAN+rVV10's value.", "zero_point_term_to_add_eV": {"r²SCAN+rVV10": -0.07}}, {"quantity": "adsorption energy", "definition": "The energy of the adsorbed complex less that of the reactants apart. It's negative where the gas binds, before it reacts. Only places near the reacting sites were searched.", "eV": {"r²SCAN+rVV10": -0.51, "HSE06-D3(BJ)": -0.66, "rev-vdW-DF2": -0.41, "RPBE": 0.02, "ωB97M-V": -0.52}, "agreement": "The slab's 4 methods with dispersion agree on the sign, and span 0.25 eV, or 49% of r²SCAN+rVV10's value.", "zero_point_term_to_add_eV": {"r²SCAN+rVV10": 0.04}}, {"quantity": "reaction energy", "definition": "The energy of the products apart less that of the reactants apart. It's negative where the step releases energy. The surface after was relaxed from this path's end, and may not be in its lowest form.", "eV": {"r²SCAN+rVV10": 0.75, "HSE06-D3(BJ)": 0.49, "rev-vdW-DF2": 0.65, "RPBE": 0.97, "ωB97M-V": 0.63}, "agreement": "The slab's 4 methods with dispersion agree on the sign, and span 0.26 eV, or 35% of r²SCAN+rVV10's value. RPBE, without dispersion, has the same sign as r²SCAN+rVV10.", "zero_point_term_to_add_eV": {"r²SCAN+rVV10": -0.03}}, {"quantity": "reaction energy to the lowest product found", "definition": "The same equation's energy, to the lowest product of a separate search over sites and conformers, which a learned potential proposed and DFT relaxed. No path to that product was calculated. This case's series take this value. In it In2 is bonded to As127, P3, In11 and In10; As127 is bonded to H129, H130 and In2.", "eV": {"r²SCAN+rVV10": 0.54, "HSE06-D3(BJ)": 0.44, "rev-vdW-DF2": 0.48, "RPBE": 0.5, "ωB97M-V": 0.54}, "agreement": "The slab's 4 methods with dispersion agree on the sign, and span 0.10 eV, or 19% of r²SCAN+rVV10's value. RPBE, without dispersion, has the same sign as r²SCAN+rVV10."}, {"quantity": "reaction energy before anything leaves", "definition": "The energy of the path's end less that of the reactants apart.", "eV": {"r²SCAN+rVV10": 0.39, "HSE06-D3(BJ)": 0.12, "rev-vdW-DF2": 0.36, "RPBE": 0.89, "ωB97M-V": 0.36}, "agreement": "The slab's 4 methods with dispersion agree on the sign, and span 0.27 eV, or 69% of r²SCAN+rVV10's value. RPBE, without dispersion, has the same sign as r²SCAN+rVV10.", "zero_point_term_to_add_eV": {"r²SCAN+rVV10": 0.01}}, {"quantity": "desorption energy of what leaves", "definition": "The energy of the products apart less that of the path's end. It includes the surface's relaxation afterwards, and no barrier to it was searched for.", "eV": {"r²SCAN+rVV10": 0.36, "HSE06-D3(BJ)": 0.37, "rev-vdW-DF2": 0.29, "RPBE": 0.08, "ωB97M-V": 0.27}, "agreement": "The slab's 4 methods with dispersion agree on the sign, and span 0.10 eV, or 28% of r²SCAN+rVV10's value. RPBE, without dispersion, has the same sign as r²SCAN+rVV10.", "zero_point_term_to_add_eV": {"r²SCAN+rVV10": -0.04}}], "rate_constants": {"about": "log₁₀ of rates in s⁻¹ over one saddle at one site, by harmonic transition-state theory. Each takes its method's energies, and r²SCAN+rVV10's quantum vibrations of the atoms that the zero-point terms cover, with those under 50 cm⁻¹ raised to that. The spread is that of the methods with dispersion. It isn't the whole error, since tunnelling, other paths, anharmonic motion and the other atoms' entropy are left out. None is given where a barrier is too low for the theory, or from a molecule that the method binds by under 3kT. They haven't been checked against measurements, and aren't rates of growth or etching.", "tables": [{"of": "From the gas over the saddle. It's for a free site and an ideal gas at 1 Torr, and holds while adsorbed molecules mostly desorb again. None is given where they would mostly fill the site. The products lie above this saddle, so the whole step can be far slower.", "rates": [{"celsius": 400, "log10_per_second": {"r²SCAN+rVV10": -1.2, "HSE06-D3(BJ)": 0.6, "rev-vdW-DF2": -1.1, "RPBE": -5.0, "ωB97M-V": -1.6}, "spread_in_decades": 2.2}, {"celsius": 550, "log10_per_second": {"r²SCAN+rVV10": -0.6, "HSE06-D3(BJ)": 0.9, "rev-vdW-DF2": -0.5, "RPBE": -3.7, "ωB97M-V": -0.9}, "spread_in_decades": 1.8}, {"celsius": 700, "log10_per_second": {"r²SCAN+rVV10": -0.1, "HSE06-D3(BJ)": 1.2, "rev-vdW-DF2": 0.0, "RPBE": -2.8, "ωB97M-V": -0.4}, "spread_in_decades": 1.6}]}, {"of": "From the adsorbed complex over the saddle. The molecule can desorb instead, so this doesn't rank gases by how readily they react. The products lie above this saddle, so the whole step can be far slower.", "rates": [{"celsius": 400, "log10_per_second": {"r²SCAN+rVV10": 5.0, "HSE06-D3(BJ)": 5.8, "rev-vdW-DF2": 6.0, "RPBE": null, "ωB97M-V": 4.6}, "spread_in_decades": 1.4}, {"celsius": 550, "log10_per_second": {"r²SCAN+rVV10": 6.2, "HSE06-D3(BJ)": 6.8, "rev-vdW-DF2": 7.0, "RPBE": null, "ωB97M-V": 5.8}, "spread_in_decades": 1.2}, {"celsius": 700, "log10_per_second": {"r²SCAN+rVV10": 7.0, "HSE06-D3(BJ)": 7.5, "rev-vdW-DF2": 7.6, "RPBE": null, "ωB97M-V": 6.7}, "spread_in_decades": 0.9}]}, {"of": "Backwards from the path's end over the saddle. The molecule can desorb instead, so this doesn't rank gases by how readily they react.", "rates": [{"celsius": 400, "log10_per_second": {"r²SCAN+rVV10": null, "HSE06-D3(BJ)": null, "rev-vdW-DF2": null, "RPBE": null, "ωB97M-V": 11.6}}, {"celsius": 550, "log10_per_second": {"r²SCAN+rVV10": null, "HSE06-D3(BJ)": null, "rev-vdW-DF2": null, "RPBE": null, "ωB97M-V": 11.6}}]}]}, "states": {"about": "All of these are r²SCAN+rVV10's, unless a key names another method. An atom's number is its place in the cell, and a bonded neighbour is any atom within about 1.3 times the sum of the covalent radii, which at a saddle can be a mere contact. Energies count from the surface before the step, with any arriving gas far away. An imaginary wavenumber is from DFT's curvature along a direction that the optimiser's model gave, so its size is a lower limit. Stiff vibrations are the harmonic ones above 1300 cm⁻¹, of the atoms around the reacting bonds alone. A slab's gap and edges are those of the whole thin slab at its k-points, surface states and underside included, so they aren't the material's own. Those points omit Γ, so they can overstate even the slab's gap, and serve only to compare states. Where a molecule has no bound empty level, its LUMO is a state of its box. The dipole is the whole cell's, and is positive where its positive end is on top.", "in_order": [{"state": "the surface before the step", "is": "a minimum", "lengths_Å": {"In2–Cl126": 2.38}, "stiff_vibrations_per_cm": [2406], "bonded_neighbours_Å": {"In2": "Cl126 2.38, P3 2.71, In11 2.83, In10 2.83", "Cl126": "In2 2.38"}, "bader_charges_e": {"In2": 0.73, "Cl126": -0.65}, "gap_eV": {"r²SCAN+rVV10": 1.33, "HSE06-D3(BJ)": 1.67}, "band_edges_from_the_vacuum_eV": {"r²SCAN+rVV10": {"highest_filled": -5.05, "lowest_empty": -3.72}, "HSE06-D3(BJ)": {"highest_filled": -5.17, "lowest_empty": -3.5}}, "dipole_e_Å": -0.35}, {"state": "the arriving gas", "is": "a molecule of AsH₃", "lengths_Å": {"As127–H128": 1.52}, "stiff_vibrations_per_cm": [2189, 2204, 2204], "bonded_neighbours_Å": {"As127": "H130 1.52, H129 1.52, H128 1.52", "H128": "As127 1.52"}, "bader_charges_e": {"As127": 0.75, "H128": -0.25}, "homo_lumo_gap_eV": {"r²SCAN+rVV10": 6.79, "HSE06-D3(BJ)": 6.85}}, {"state": "the adsorbed complex", "is": "a minimum off the path, the lowest that was found with the gas whole, which may lie at another site", "energy_eV": -0.51, "lengths_Å": {"As127–H128": 1.51, "As127–In12": 2.94, "H130–In9": 3.02}, "stiff_vibrations_per_cm": [2184, 2211, 2228, 2404], "bonded_neighbours_Å": {"In9": "P25 2.60, P29 2.60, In10 2.91", "In12": "P28 2.60, P32 2.61, In11 2.89, As127 2.94", "As127": "H129 1.51, H130 1.51, H128 1.51, In12 2.94", "H128": "As127 1.51", "H130": "As127 1.51"}, "bader_charges_e": {"In9": 0.53, "In12": 0.57, "As127": 0.73, "H128": -0.22, "H130": -0.22, "sum over the atoms from the gas": 0.07}, "gap_eV": {"r²SCAN+rVV10": 1.33, "HSE06-D3(BJ)": 1.67}, "dipole_e_Å": -0.15, "other_bonds_since_the_reactants": "In12–As127 formed"}, {"state": "the path's start", "is": "a minimum", "energy_eV": -0.12, "lengths_Å": {"H128–Cl126": 3.79, "As127–H128": 1.5, "As127–In2": 4.68, "In2–Cl126": 2.39}, "other_bonds_since_the_reactants": "In15–As127 formed, and In15–In16 parted"}, {"state": "the saddle", "is": "a saddle", "energy_eV": 0.4, "lengths_Å": {"H128–Cl126": 1.44, "As127–H128": 1.99, "As127–In2": 4.15, "In2–Cl126": 2.8}, "angles_deg": {"As127–H128–Cl126": 169, "In2–Cl126–H128": 88}, "imaginary_wavenumber_per_cm": 89, "stiff_vibrations_per_cm": [2137, 2207, 2392], "bonded_neighbours_Å": {"In2": "P3 2.65, Cl126 2.80, In11 2.82, In10 2.84", "Cl126": "H128 1.44, In2 2.80", "As127": "H129 1.51, H130 1.52, In15 2.67", "H128": "Cl126 1.44"}, "bader_charges_e": {"In2": 0.54, "Cl126": -0.48, "As127": 0.2, "H128": 0.31}, "gap_eV": {"r²SCAN+rVV10": 1.42, "HSE06-D3(BJ)": 1.78}, "dipole_e_Å": 0.25, "other_bonds_since_the_reactants": "In15–As127 formed, and In15–In16 parted"}, {"state": "the path's end", "is": "a minimum", "energy_eV": 0.39, "lengths_Å": {"H128–Cl126": 1.35, "As127–H128": 2.24, "As127–In2": 4.33, "In2–Cl126": 2.97}, "stiff_vibrations_per_cm": [2023, 2109, 2194, 2395], "bonded_neighbours_Å": {"In2": "P3 2.65, In11 2.82, In10 2.83, Cl126 2.97", "Cl126": "H128 1.35, In2 2.97", "As127": "H129 1.51, H130 1.52, In15 2.66", "H128": "Cl126 1.35"}, "bader_charges_e": {"In2": 0.5, "Cl126": -0.42, "As127": 0.17, "H128": 0.33}, "gap_eV": {"r²SCAN+rVV10": 1.42, "HSE06-D3(BJ)": 1.77}, "dipole_e_Å": 0.3, "other_bonds_since_the_reactants": "In15–As127 formed, and In15–In16 parted"}, {"state": "the surface after the step", "is": "a minimum", "lengths_Å": {"As127–In2": 5.06}, "stiff_vibrations_per_cm": [2100, 2114, 2396], "bonded_neighbours_Å": {"In2": "P3 2.65, In10 2.80, In11 2.83", "As127": "H129 1.53, H130 1.53, In15 2.66"}, "bader_charges_e": {"In2": 0.41, "As127": 0.21}, "gap_eV": {"r²SCAN+rVV10": 1.4, "HSE06-D3(BJ)": 1.75}, "band_edges_from_the_vacuum_eV": {"r²SCAN+rVV10": {"highest_filled": -4.61, "lowest_empty": -3.22}, "HSE06-D3(BJ)": {"highest_filled": -4.73, "lowest_empty": -2.99}}, "dipole_e_Å": 0.36, "other_bonds_since_the_reactants": "In15–As127 formed, and In15–In16 parted"}, {"state": "the leaving gas", "is": "a molecule of HCl", "lengths_Å": {"H128–Cl126": 1.28}, "stiff_vibrations_per_cm": [2969], "bonded_neighbours_Å": {"Cl126": "H128 1.28", "H128": "Cl126 1.28"}, "bader_charges_e": {"Cl126": -0.29, "H128": 0.29}, "homo_lumo_gap_eV": {"r²SCAN+rVV10": 7.77, "HSE06-D3(BJ)": 8.29}}]}, "structures": {"about": "Positions in Å of the reacting groups and the atoms that hold them, with the vacuum along +z. The slab is periodic in its plane, so two bonded atoms may be printed a cell apart. The minima and saddles are r²SCAN+rVV10's.", "the path's start": "In2 8.39 7.04 15.98; P3 8.10 9.71 15.53; In10 6.14 6.25 14.46; In11 10.69 6.32 14.46; In15 10.04 10.33 13.98; Cl126 8.60 7.15 18.36; As127 11.98 10.03 16.08; H128 11.66 9.04 17.16; H129 12.27 11.20 16.99; H130 13.41 9.62 15.85", "the saddle": "In2 8.44 7.16 15.69; P3 8.11 9.78 15.46; In10 6.03 6.25 14.48; In11 10.79 6.32 14.36; In15 10.31 10.33 14.17; Cl126 9.56 7.66 18.20; As127 11.65 9.68 16.39; H128 10.57 8.46 17.53; H129 11.91 11.00 17.08; H130 13.11 9.39 16.06", "the path's end": "In2 8.42 7.16 15.62; P3 8.13 9.79 15.47; In10 6.01 6.24 14.46; In11 10.81 6.32 14.37; In15 10.36 10.34 14.20; Cl126 9.62 7.70 18.29; As127 11.81 9.76 16.35; H128 10.57 8.42 17.66; H129 12.16 11.15 16.85; H130 13.19 9.49 15.77"}, "notes_on_the_results": {"doubts": ["In the adsorbed complex, from which the barrier counts, the gas is bonded to In12 and not to the reacting site. By the saddle that hold has given way to In15–As127, and the value includes that change."]}, "run_times": ["relaxations with the learned potential PET-MAD and D3(BJ) (126 atoms): 36 s on 8 vCPUs (AMD EPYC).", "search for the step's paths with the learned potential PET-MAD and D3(BJ) (130 atoms): 2,725 s on 16 vCPUs (AMD EPYC).", "r²SCAN+rVV10 relaxation in our DFT code, with the learned potential PET-MAD choosing the steps, 8 runs (126 to 130 atoms): 105 to 565 s each on 16 vCPUs (AMD EPYC, AMD EPYC 9755, Intel Xeon).", "r²SCAN+rVV10 single point in our DFT code, with a search for lower electronic states, 11 runs (126 to 130 atoms): 158 to 457 s each on 16 vCPUs (AMD EPYC, Intel Xeon).", "r²SCAN+rVV10 relaxation of a molecule in our DFT code, with the learned potential PET-MAD choosing the steps, 2 runs (2 to 4 atoms): 14 to 47 s each on 8 vCPUs (AMD EPYC, Intel Xeon).", "r²SCAN+rVV10 single point of a molecule in our DFT code, with a search for lower electronic states, 2 runs (2 to 4 atoms): 15 to 25 s each on 8 vCPUs (AMD EPYC, Intel Xeon).", "r²SCAN+rVV10 search for saddles and their ends in our DFT code, with the learned potential PET-MAD choosing the steps (130 atoms): 1,055 s on 16 vCPUs (AMD EPYC).", "search for the lowest product with the learned potential PET-MAD and D3(BJ) (130 atoms): 469 s on 16 vCPUs (AMD EPYC).", "rev-vdW-DF2 single point in our DFT code, with a search for lower electronic states, 2 runs (126 to 128 atoms): 132 to 267 s each on 16 vCPUs (AMD EPYC, Intel Xeon).", "RPBE single point in our DFT code, with a search for lower electronic states, 2 runs (126 to 128 atoms): 84 to 265 s each on 16 vCPUs (AMD EPYC, Intel Xeon).", "HSE06-D3(BJ) single point in our DFT code, with a search for lower electronic states (128 atoms): 32 s on one H100.", "ωB97M-V single point in our DFT code, with a search for lower electronic states (128 atoms): 107 s on one H100.", "rev-vdW-DF2 single point of a molecule in our DFT code, with a search for lower electronic states, 2 runs (2 to 4 atoms): 11 to 16 s each on 8 vCPUs (AMD EPYC, Intel Xeon).", "RPBE single point of a molecule in our DFT code, with a search for lower electronic states, 2 runs (2 to 4 atoms): 7 to 17 s each on 8 vCPUs (AMD EPYC, Intel Xeon).", "HSE06-D3(BJ) single point of a molecule in our DFT code, with a search for lower electronic states, 2 runs (2 to 4 atoms): 12 to 34 s each on 8 vCPUs (AMD EPYC, Intel Xeon).", "ωB97M-V single point of a molecule in our DFT code, with a search for lower electronic states, 2 runs (2 to 4 atoms): 36 to 49 s each on 8 vCPUs (AMD EPYC, Intel Xeon).", "HSE06-D3(BJ) single point in our DFT code, with a search for lower electronic states (126 atoms): 3,080 s on 16 vCPUs (Intel Xeon).", "a run of our DFT code that needed more memory, 2 runs (126 to 128 atoms): 1,689 to 2,992 s each on 16 vCPUs (Intel Xeon).", "ωB97M-V single point in our DFT code, with a search for lower electronic states (126 atoms): 3,504 s on 32 vCPUs (AMD EPYC 9755).", "rev-vdW-DF2 single points on 4 structures in our DFT code, with a search for lower electronic states (130 atoms): 471 s on 16 vCPUs (AMD EPYC).", "RPBE single points on 4 structures in our DFT code, with a search for lower electronic states (130 atoms): 1,205 s on 16 vCPUs (Intel Xeon).", "HSE06-D3(BJ) single points on 4 structures in our DFT code, with a search for lower electronic states (130 atoms): 5,689 s on 16 vCPUs (Intel Xeon).", "ωB97M-V single points on 4 structures in our DFT code, with a search for lower electronic states (130 atoms): 8,650 s on 32 vCPUs (AMD EPYC).", "r²SCAN+rVV10 force constants by finite differences in our DFT code, 5 runs (126 to 130 atoms): 673 to 5,129 s each on 16 vCPUs (AMD EPYC, Intel Xeon).", "r²SCAN+rVV10 force constants by finite differences in our DFT code, 2 runs (2 to 4 atoms): 38 to 42 s each on 8 vCPUs (AMD EPYC, Intel Xeon)."]}